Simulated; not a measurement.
{"formula": "Nd2SiO5", "space_group": "P2_1/c", "property": "orbital make-up of the electronic states", "method": {"name": "r²SCAN, with Löwdin's projections of the states", "program": "our DFT code", "known_error": "In our tests on 61 crystals, our DFT code and VASP agreed within 0.05 eV on a centre and 1 point on a share nine times in ten, but another choice of orbitals often changes a share by 10 to 60% of itself, and typically moves a centre by 0.1 eV, or by 0.3 for an early metal's d and 0.7 for a metal's p."}, "notes": ["Our DFT code projects the states on free atoms' orbitals, made orthogonal by Löwdin's method, and our own script averages over energy, so counts and shares are approximate.", "A shell's centre is the mean energy of the middle 80% of its filled states, over all its element's atoms, and its marks are the means around their 10% and 90% points. Its count includes its share of the bonds, so a formally empty shell has one too.", "What a shell has below the lowest energy that is counted, as in the 2s bands of N, O and F, is left out, so its count can be short.", "Energies are from the valence-band top, and states are counted down to −12 eV. A shell may have gaps between its marks, so its centre is a mean and needn't be a level. Weight in a distant band can pull a mark far out, and the centre too.", "The shares of the highest filled and the lowest empty state are means over any states that are degenerate with them. Those within 0.3 eV can differ, since a flatter band nearby can outweigh that state.", "The rest of the states lies in shells that aren't named, such as most elements' outer s, or in no orbital, as between the atoms. Most metals' empty p shells aren't projected on, so their neighbours' counts and shares take in part of that weight.", "The d shell of Nd is wide enough to take in part of the neighbours' states, so its weight in the filled states can be too high.", "The remaining notes are on the crystal's structure and ground state.", "Nd is calculated as trivalent, with its 4f electrons held in the core, so their moment and levels are left out. Its PAW file is pslibrary's, regenerated with an added f projector that was set by agreement with VASP.", "The gap in r²SCAN is usually too narrow, but the 4f levels that are left out, above all Pr's and Tb's, can really lie inside a wide gap, and make the real one narrower still."], "caution": "The crystal's structure or ground state is in some doubt; see the notes after the results.", "structure": {"cell": {"a": 9.267, "b": 7.298, "c": 6.899, "beta": 108.3}, "sites": [["Nd", "4e", 0.0218, 0.124, 0.2348], ["Nd", "4e", 0.39, 0.1522, 0.0923], ["Si", "4e", 0.2985, 0.5826, 0.0436], ["O", "4e", 0.1169, 0.1231, 0.9536], ["O", "4e", 0.1182, 0.6347, 0.9937], ["O", "4e", 0.2956, 0.0692, 0.3655], ["O", "4e", 0.3653, 0.0389, 0.7512], ["O", "4e", 0.4069, 0.7434, 0.5584]], "relaxed_in": "r²SCAN", "starting_structure": "a calculated one from the Materials Project"}, "values": {"filled_shells": {"Nd 5d": {"electrons_per_atom": 1.2, "centre_eV": -2.26, "lower_mark_eV": -4.4, "upper_mark_eV": -0.7}, "Si 3p": {"electrons_per_atom": 0.9, "centre_eV": -3.73, "lower_mark_eV": -4.3, "upper_mark_eV": -2.0}, "O 2p": {"electrons_per_atom": 5.0, "centre_eV": -1.9, "lower_mark_eV": -4.4, "upper_mark_eV": -0.4}}, "shares_within_0.3_eV_of_the_valence_band_top_percent": {"O 2p": 93, "Nd 5d": 3, "the rest": 3}, "shares_within_0.3_eV_of_the_conduction_band_bottom_percent": {"Nd 5d": 80, "O 2p": 13, "Si 3p": 1, "the rest": 7}, "shares_of_the_highest_filled_state_percent": {"O 2p": 94, "Nd 5d": 2, "the rest": 4}, "shares_of_the_lowest_empty_state_percent": {"Nd 5d": 53, "O 2p": 8, "Si 3p": 1, "the rest": 38}}, "ground_state": {"method": "r²SCAN", "program": "our DFT code", "energy_above_hull_meV_per_atom": 0, "magnetic_order_without_4f_moments": "none"}, "notes_on_the_results": {"notes": ["The remaining notes are on the crystal's structure and ground state.", "Learned potentials relaxed some other structures of this formula and put them higher, and DFT didn't calculate them, so one may still be lower."]}, "run_times": {"this_property": ["Our DFT code, r²SCAN single point with density of states (32 atoms, 48 k-points, 504-point k-mesh for the density of states): 93 s on 16 vCPUs (AMD EPYC)."]}}